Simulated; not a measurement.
{"formula": "HfCoRu2B", "space_group": "P4/mmm", "property": "magnetic ground state among collinear orders", "method": {"name": "r²SCAN", "program": "dft", "known_error": "On metals of V to Ni other than oxides and halides in our tests, it told rightly whether a magnet has a net moment or is an antiferromagnet in 82 of 96, made strong magnets' net moments 14% too large on average, and gave moments to 13 of 22 that have no magnetic order. Its competing phases and elements may have used any of our builds. Put on one zero, their energies agreed within 0.13 meV per atom in nine of ten, but about one magnetic run in fifty ended in another state."}, "notes": ["The moments are spins alone, and a site's is that within a sphere whose radius is about 0.4 of its atom's shortest bond.", "The values with spin–orbit coupling rest on a further run, with no atom moved and the spins started along c. All the others leave it out.", "r²SCAN puts the magnetic metals Cr, Fe and Co too low in energy beside many of their compounds, so one that has been made can seem unstable, most of all where that element is among its competing phases.", "Plain r²SCAN's moments in the antiferromagnetic metals that we tested were about right where the measured ones are large, but 1 to 2 μB too high where those are about 2 μB or less. Plain r²SCAN also gives moments, small or large, to many metals that have no magnetic order."], "caution": "Some of these results are doubtful; see the notes after them.", "structure": {"cell": {"a": 4.114, "c": 3.846}, "sites": [["Hf", "1a", 0, 0, 0], ["Co", "1c", 0.5, 0.5, 0], ["Ru", "2e", 0, 0.5, 0.5], ["B", "1d", 0.5, 0.5, 0.5]], "relaxed_in": "r²SCAN", "starting_structure": "a calculated one from the Alexandria database"}, "values": {"magnetic_order": "antiferromagnetic", "kind_of_order_is_decided_in_this_method": true, "net_moment_μB_per_formula_unit": 0.0, "site_moments_μB": {"Co": [1.24, -1.24]}, "with_spin_orbit": {"sizes_of_spin_moments_μB": {"Co": 1.23}}, "without_it_on_the_same_k_points": {"sizes_of_spin_moments_μB": {"Co": 1.23}}, "list_of_orders": [{"order": "the ground state's order (spins opposed in none of the Co–Co pairs at 3.84 Å and all at 4.10 Å)", "energy_meV_per_magnetic_atom": -85}, {"order": "spins opposed in all of the Co–Co pairs at 3.84 Å and none at 4.10 Å", "energy_meV_per_magnetic_atom": -66}, {"order": "spins opposed in none of the Co–Co pairs at 3.84 Å and half at 4.10 Å", "energy_meV_per_magnetic_atom": -45}, {"order": "spins opposed in all of the Co–Co pairs at 3.84 Å and half at 4.10 Å (0.8 μB on Co)", "energy_meV_per_magnetic_atom": -8.6}, {"order": "no moments", "energy_meV_per_magnetic_atom": 0}]}, "ground_state": {"method": "r²SCAN", "program": "dft", "energy_above_hull_meV_per_atom": 55}, "notes_on_the_results": {"notes": ["By their coarse meshes of k-points, the list's energies can be several meV off.", "Spins are parallel out to 3.85 Å, and opposed in all of the Co–Co pairs at 4.11 Å and in all at 5.63 Å. The spins form alternating (110) layers, 2.9 Å apart. Only some starts reach its moments, and DFT often gives such a metal moments that the real one lacks, so this one's may not be real.", "This is the lowest state found from nine collinear starts. The list's distances and energies, per Co, are from rougher runs with fewer k-points, on the structure relaxed from parallel spins. With the two compared states relaxed and with the full k-points, this state lies 88 meV per Co below the state without moments."]}}